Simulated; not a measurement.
{"formula": "InVO4", "space_group": "Cmcm", "property": "the elastic constants, and the bulk, shear and Young's moduli", "method": {"name": "small strains, starting from the crystal as relaxed in r²SCAN+D3", "program": "our DFT code", "run_in": "r²SCAN+D3", "as_run": ["Our DFT code strained the relaxed crystal, in r²SCAN+D3."], "by_quantity": ["bulk modulus: r²SCAN+D3, Hill's mean"], "in_general": "The cell is strained slightly along each independent direction, its atoms are relaxed, and the elastic constants are read from the stresses, in the ground state's own method and magnetic order. The moduli are Hill's means for a dense polycrystal at 0 K. They say how a perfect crystal gives at first, and nothing of when it yields or breaks. Our DFT code, VASP or ABINIT gives the forces and stresses, and our own scripts fit the constants to them. Outside our DFT code they also relax the atoms, and they correct VASP's stress for its cutoff."}, "notes": ["Our DFT code strained the relaxed crystal, in r²SCAN+D3."], "values": {"bulk_modulus_in_GPa": 88, "shear_modulus_in_GPa": 45, "Young's_modulus_in_GPa": 116}, "structure": {"cell": {"a": 5.741, "b": 8.46, "c": 6.617}, "sites": [["In", "4a", 0, 0, 0], ["V", "4c", 0, 0.3617, 0.25], ["O", "8f", 0, 0.2497, 0.0443], ["O", "8g", 0.2432, 0.9774, 0.25]], "relaxed_in": "r²SCAN+D3", "starting_structure": "a measured one from the Crystallography Open Database"}, "notes_on_the_results": {"notes": ["Elastic constants in GPa (atoms relaxed under strains of about 1%, x along a and y in the plane of a and b): C₁₁ = 219, C₁₂ = 69.4, C₁₃ = 79.5, C₂₂ = 102, C₂₃ = 42.7, C₃₃ = 154, C₄₄ = 49.4, C₅₅ = 54.0, C₆₆ = 36.4.", "A polycrystal, by Hill's mean: bulk modulus 88.0 GPa, shear modulus 45.4 GPa, Young's modulus 116 GPa, Poisson's ratio 0.28."]}, "run_times": {"this_calculation": ["Our DFT code, r²SCAN+D3 relaxation in a fixed cell for the elastic constants, 7 runs (12 atoms, 128 k-points): from 7 s (1 step) to 34 s (5 steps) on 16 vCPUs, summing to 2.3 min."]}}